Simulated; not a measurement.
{"material": "amorphous Si₆₈Li₂₁Y₁₁ oxide", "family": "silicate glasses and oxynitrides", "design": {"base": "Si", "second": "Y", "second_percent": 11, "third": "Li", "third_percent": 21, "fourth": null, "fourth_percent": 0, "nitrogen": 0}, "nominal_atomic_percent": {"Li": 7.98, "O": 61.98, "Si": 25.86, "Y": 4.18}, "method": "One cell of this glass, which learned potentials quenched from the melt and DFT then relaxed. One cell's values scatter about the glass's. Springs kept the hot anions from pairing. So fast a quench leaves more disorder than a real glass has, and the composition may really crystallise or unmix. VASP then calculated the cells in r²SCAN+rVV10 at one k-point, without spin. A learned potential proposes how the ions follow a strain or a field, and directions in which it slides are pinned. That can leave one cell's modulus a fifth too high. The moduli are Voigt's averages, an upper bound. Neighbours are counted within 1.32 times the cation's usual distance to its three nearest anions, and their means are over the cations. The mean bond length averages each kind of bond's median. The formation energy is from the elements' crystals and molecules, with no correction. The electrons' responses are plain r²SCAN's. The spectrum is of independent electrons on a finer mesh, with the empty bands raised by HSE06's shift. Tauc's line is fitted where α is 30,000 to 200,000 per cm, and no gap is given where it ends well below the cells' lowest transitions. The index is at 633 nm, from ε∞ in a finite field, with that spectrum's dispersion.", "check_against_measurements": {"summary": "Against measurements on dense films and bulk glasses of oxides and oxynitrides, this method's mean error, and its root-mean-square error in a change, were: density 1% low and 5% (45 cases); Young's modulus 18% low and 21% (29 cases); index 1% high and 3% (34 cases); dielectric constant κ 3% low and 37% (76 cases); Tauc gap 13% low and 23% (31 cases, and 1 with no value). Over amorphous materials of all sorts, they were 1% high and 2% for 50 bond lengths, and 1% high and 13% for 53 coordination numbers. No formation energy or thermal conductivity was compared.", "properties": {"density": {"bar": "met", "least_change_taken_as_resolved": "12%"}, "Young's modulus": {"bar": "missed, with an error in a change of 21% (23% among films), against a bar of 11% and 64% for predicting no change", "least_change_taken_as_resolved": "26%"}, "refractive index": {"bar": "missed, with an error in a change of 4.1% among films, against a bar of 3.5% and 19% for predicting no change", "least_change_taken_as_resolved": "7%"}, "dielectric constant κ": {"bar": "missed, with an error in a change of 37% (45% among films), against a bar of 15% and 90% for predicting no change", "least_change_taken_as_resolved": "57%"}, "Tauc gap": {"bar": "missed, with an error in a change of 23%, against a bar of 9% and 39% for predicting no change", "least_change_taken_as_resolved": "26%"}, "mean bond length": {"bar": "missed, with an error in a change of 2.7% among films, against a bar of 2% and 22% for predicting no change", "least_change_taken_as_resolved": "4%"}, "mean coordination number": {"bar": "missed, with an error in a change of 13% (15% among films), against a bar of 10% and 69% for predicting no change", "least_change_taken_as_resolved": "17%"}}}, "atoms_in_the_cell": {"Li": 8, "O": 60, "Si": 25, "Y": 4}, "density_g_per_cm3": 2.835, "youngs_modulus_gpa": 83.749, "mean_coordination": 4.27, "mean_bond_length_angstrom": 1.818, "formation_energy_ev_per_atom": -2.979, "bulk_modulus_gpa": 57.019, "shear_modulus_gpa": 33.361, "failures": [], "structure_from_the_learned_potential": {"cubic_cell_side_angstrom": 10.685, "positions_angstrom": {"Li": [[6.651, 8.517, 3.979], [0.927, 2.305, 0.109], [5.202, 2.503, 9.681], [5.028, 10.66, 2.952], [9.464, 4.203, 7.197], [5.306, 2.44, 1.689], [7.691, 1.11, 7.972], [8.397, 2.466, 9.876]], "O": [[10.025, 1.25, 10.075], [5.687, 3.299, 7.956], [10.26, 5.822, 8.597], [10.374, 2.277, 4.618], [8.438, 7.671, 8.724], [5.952, 8.755, 6.862], [3.055, 3.935, 9.423], [9.015, 8.275, 1.798], [5.031, 8.319, 1.051], [2.417, 5.003, 7.327], [5.428, 7.71, 9.23], [9.179, 2.612, 8.046], [2.701, 7.496, 2.416], [1.891, 3.595, 3.9], [5.365, 0.721, 6.925], [10.593, 4.786, 5.21], [5.061, 6.802, 3.043], [3.86, 5.706, 5.187], [3.468, 2.439, 7.27], [1.257, 3.032, 6.503], [0.913, 1.274, 1.809], [6.883, 1.485, 9.696], [8.493, 8.788, 4.378], [5.828, 6.023, 7.331], [3.093, 8.63, 10.029], [1.94, 10.282, 8.488], [9.806, 3.738, 2.5], [3.932, 6.004, 0.562], [7.768, 9.961, 0.218], [5.918, 0.762, 1.477], [0.659, 9.433, 0.079], [1.166, 2.49, 8.78], [5.312, 10.198, 9.908], [4.271, 4.28, 3.057], [7.72, 0.048, 6.281], [8.929, 1.05, 2.974], [7.578, 4.328, 6.592], [0.203, 8.425, 7.996], [6.786, 6.017, 0.925], [10.513, 3.905, 10.58], [1.565, 5.93, 10.267], [7.185, 4.876, 9.297], [9.643, 6.859, 6.367], [10.677, 9.557, 3.275], [5.678, 9.986, 4.591], [9.623, 5.926, 0.589], [2.749, 0.401, 0.23], [2.935, 10.346, 2.858], [7.984, 3.699, 0.714], [5.395, 3.702, 0.346], [6.355, 5.158, 4.439], [10.469, 7.058, 3.826], [1.59, 6.854, 5.623], [10.395, 0.413, 7.508], [2.26, 4.136, 1.293], [7.946, 3.113, 4.244], [5.591, 2.89, 5.459], [3.417, 2.05, 2.248], [3.681, 7.407, 7.153], [0.972, 9.733, 5.844]], "Si": [[6.187, 10.216, 6.079], [4.991, 2.279, 6.856], [9.414, 4.327, 1.059], [6.66, 4.618, 0.202], [6.554, 4.678, 7.848], [0.041, 6.389, 5.275], [6.515, 0.323, 0.063], [9.745, 7.289, 7.949], [2.898, 3.528, 2.641], [9.226, 2.53, 3.446], [2.278, 3.396, 7.886], [4.091, 7.138, 1.737], [2.019, 9.855, 10.085], [0.058, 5.482, 10.098], [9.561, 8.337, 3.275], [10.392, 1.718, 8.57], [2.836, 4.956, 10.667], [2.909, 6.191, 6.397], [0.793, 3.409, 5.059], [2.428, 0.771, 1.811], [0.791, 9.842, 7.449], [4.86, 5.49, 3.947], [4.667, 8.783, 10.211], [5.259, 7.525, 7.618], [6.891, 3.838, 5.175]], "Y": [[7.761, 7.726, 0.092], [1.945, 8.809, 3.915], [9.533, 10.654, 5.095], [9.853, 10.555, 1.135]]}}, "structure_relaxed_by_dft": {"cubic_cell_side_angstrom": 10.669, "positions_angstrom": {"Li": [[6.622, 8.479, 3.927], [0.928, 2.293, 0.114], [5.156, 2.507, 9.676], [5.013, 10.641, 2.942], [9.483, 4.216, 7.178], [5.314, 2.45, 1.724], [7.681, 1.122, 7.944], [8.381, 2.485, 9.86]], "O": [[10.003, 1.253, 10.067], [5.689, 3.298, 7.946], [10.248, 5.818, 8.57], [10.367, 2.257, 4.604], [8.405, 7.656, 8.693], [5.945, 8.741, 6.862], [3.068, 3.919, 9.415], [8.982, 8.253, 1.785], [5.011, 8.319, 1.064], [2.4, 4.991, 7.326], [5.422, 7.686, 9.232], [9.161, 2.617, 8.031], [2.679, 7.461, 2.422], [1.897, 3.589, 3.904], [5.361, 0.715, 6.909], [10.57, 4.762, 5.213], [5.05, 6.813, 3.057], [3.865, 5.69, 5.201], [3.473, 2.434, 7.258], [1.263, 3.006, 6.498], [0.908, 1.272, 1.816], [6.863, 1.497, 9.672], [8.469, 8.761, 4.37], [5.825, 6.013, 7.327], [3.082, 8.609, 10.012], [1.943, 10.263, 8.464], [9.811, 3.743, 2.499], [3.937, 6.002, 0.563], [7.756, 9.95, 0.205], [5.908, 0.766, 1.471], [0.65, 9.411, 0.071], [1.166, 2.483, 8.776], [5.299, 10.18, 9.888], [4.277, 4.279, 3.06], [7.712, 0.048, 6.265], [8.906, 1.051, 2.949], [7.586, 4.331, 6.588], [0.195, 8.414, 7.976], [6.779, 6.016, 0.954], [10.498, 3.905, 10.554], [1.576, 5.921, 10.238], [7.183, 4.877, 9.301], [9.615, 6.849, 6.343], [10.646, 9.534, 3.258], [5.661, 9.954, 4.579], [9.617, 5.934, 0.582], [2.737, 0.404, 0.223], [2.938, 10.316, 2.841], [7.975, 3.7, 0.732], [5.379, 3.708, 0.363], [6.364, 5.166, 4.431], [10.443, 7.026, 3.805], [1.582, 6.835, 5.615], [10.374, 0.412, 7.498], [2.26, 4.137, 1.3], [7.953, 3.119, 4.238], [5.6, 2.892, 5.449], [3.416, 2.045, 2.252], [3.671, 7.394, 7.159], [0.972, 9.72, 5.823]], "Si": [[6.179, 10.192, 6.067], [4.995, 2.276, 6.846], [9.41, 4.334, 1.06], [6.651, 4.618, 0.221], [6.561, 4.673, 7.846], [0.035, 6.367, 5.257], [6.503, 0.329, 0.052], [9.718, 7.279, 7.922], [2.902, 3.526, 2.645], [9.222, 2.526, 3.43], [2.279, 3.382, 7.88], [4.08, 7.13, 1.745], [2.013, 9.838, 10.06], [0.066, 5.483, 10.074], [9.534, 8.307, 3.262], [10.373, 1.717, 8.559], [2.843, 4.947, 10.653], [2.897, 6.18, 6.4], [0.796, 3.39, 5.057], [2.427, 0.771, 1.807], [0.788, 9.828, 7.428], [4.86, 5.49, 3.955], [4.655, 8.768, 10.201], [5.253, 7.511, 7.616], [6.9, 3.845, 5.17]], "Y": [[7.731, 7.722, 0.078], [1.931, 8.801, 3.906], [9.514, 10.635, 5.076], [9.817, 10.53, 1.131]]}}, "run_times": ["melt and quench on the learned potential PET-MAD-S 1.6, 6 runs (97 to 100 atoms): 6,962 to 7,496 s each on 4 vCPUs (AMD EPYC).", "r²SCAN+rVV10 relaxation in VASP, 6 runs (97 to 100 atoms): 300 to 1,034 s each on 16 vCPUs (AMD EPYC, Intel Xeon).", "r²SCAN response to a field in VASP, 4 runs (100 atoms): 762 to 1,890 s each on 16 vCPUs (AMD EPYC, Intel Xeon).", "r²SCAN+rVV10 force constants in VASP, 4 runs (100 atoms): 410 to 796 s each on 16 vCPUs (Intel Xeon).", "r²SCAN+rVV10 elastic constants in VASP, 6 runs (97 to 100 atoms): 619 to 1,078 s each on 16 vCPUs (Intel Xeon).", "HSE06 levels in VASP, 4 runs (100 atoms): 94 to 136 s each on 16 vCPUs (AMD EPYC, Intel Xeon).", "r²SCAN optical spectrum in VASP, 4 runs (100 atoms): 370 to 828 s each on 16 vCPUs (AMD EPYC, Intel Xeon)."]}